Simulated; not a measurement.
{"formula": "EuAuAl", "space_group": "Pnma", "property": "Bader charges", "method": {"name": "r²SCAN, with Bader's analysis of the density", "program": "our DFT code", "known_error": "In our tests on over 100 crystals, our DFT code's and VASP's mean charges of an element differed by 0.01 e in the median, and by about 0.3 e at most, in perchlorates, where our DFT code's match a calculation with all the electrons."}, "notes": ["A Bader charge is not an oxidation state: in a salt it's usually smaller, and in an alloy it also counts how the atoms share the space.", "Our own script averages the atoms' charges, and gives any maximum of the density on a bond between two like atoms of a non-metal or metalloid to those atoms.", "Electrons between the atoms, as in an electride, count as an atom's unless the density has a maximum there.", "The values leave out spin–orbit coupling.", "The remaining notes are on the crystal's structure and ground state.", "r²SCAN puts Eu's filled 4f levels too high, which narrows the gap of a compound of divalent Eu or closes it, and its volume can be 5% too small.", "r²SCAN can choose the wrong magnetic order in a metal."], "caution": "The crystal's structure or ground state is in some doubt; see the notes after the results.", "structure": {"cell": {"a": 7.517, "b": 4.625, "c": 7.715}, "sites": [["Eu", "4c", 0.0151, 0.25, 0.1831], ["Au", "4c", 0.2984, 0.25, 0.8925], ["Al", "4c", 0.1576, 0.25, 0.5728]], "relaxed_in": "r²SCAN", "starting_structure": "a calculated one from the Materials Project"}, "values": {"mean_charges_e": {"Eu": 1.28, "Au": -2.35, "Al": 1.06}, "mean_basin_volumes_Å3": {"Eu": 20.1, "Au": 33.7, "Al": 13.3}}, "ground_state": {"method": "r²SCAN", "program": "our DFT code", "energy_above_hull_meV_per_atom": 0, "magnetic_order": "antiferromagnetic"}, "notes_on_the_results": {"notes": ["The remaining notes are on the crystal's structure and ground state.", "Learned potentials relaxed some other structures of this formula and put them higher, and DFT didn't calculate them, so one may still be lower.", "In its magnetic order, a distortion strains the crystal by up to 0.3%, which is averaged out in the structure that is given.", "Spin–orbit coupling takes the ground state's density of states at the Fermi level from 0.57 to 0.86 per eV per atom. So large a change may come from a sharp peak, and is then unreliable."]}, "run_times": {"this_property": ["Our DFT code, r²SCAN single point with Bader charges (24 atoms, 192 k-points, spin-polarised): 2.0 min on 16 vCPUs (AMD EPYC)."]}}